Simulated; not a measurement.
{"formula": "KCuHF6", "space_group": "P1", "property": "relaxed structure and formation energy", "method": {"name": "r²SCAN", "program": "dft", "known_error": "On oxides and halides in our tests, it missed measured formation enthalpies by 0.07 eV per atom and volumes by 1% on average. Its competing phases and elements may have used any of our builds. Put on one zero, their energies agreed within 0.13 meV per atom in nine of ten, but about one magnetic run in fifty ended in another state."}, "notes": ["The hull is built from a list of measured and predicted phases of these elements, in the same method. Most of those were relaxed by a learned potential and then loosely by DFT, which in a few left the potential's cell as it was.", "In our tests the cohesive energies of 22 transition metals missed by 0.4 eV per atom on average, and a compound carries its elements' errors in proportion.", "A label such as F1 counts that element's sites, in the structure's order.", "The formation energy is relative to bcc K, fcc Cu, H₂ molecules and F₂ molecules.", "Our list of phases has no other structure of this formula, so none was compared.", "r²SCAN can choose the wrong magnetic order, or give one to a crystal that really has none."], "caution": "Some of these results are doubtful; see the notes after them.", "values": {"formation_energy_eV_per_atom": -1.814, "energy_above_hull_meV_per_atom": 41, "cohesive_energy_eV_per_atom": 3.19, "band_gap_eV": 1.28, "gap_is_direct": false, "least_direct_gap_eV": 1.34, "density_g_per_cm3": 3.15, "volume_Å3_per_atom": 12.74, "magnetic_order": "ferromagnetic", "kind_of_order_is_decided_in_this_method": false, "net_moment_μB_per_formula_unit": 1.0, "dimensions_of_bonding": 3, "is_polar": true, "nearest_neighbours_Å": {"H–F": 1.07, "Cu–F": 1.76, "K–F": 2.67}, "neighbours": {"K": "12 F at 2.67 to 3.23 Å [distorted KF₁₂ cuboctahedron; 2 more F at 3.68 to 3.69 Å]", "Cu": "6 F at 1.76 to 2.00 Å [CuF₆ octahedron, uneven bonds, angles 86 to 94°]", "H": "2 F at 1.07 and 1.23 Å (179° apart)", "F1 and F6": "1 Cu at 1.76 Å and 2 K (1 at 2.67 to 2.68 and 1 at 3.02 to 3.06 Å)", "F2 and F5": "1 Cu at 1.77 Å and 2 K at 2.85 to 3.11 Å", "F3": "1 H at 1.23 Å, 1 Cu at 1.92 Å and 2 K at 2.83 and 3.21 Å", "F4": "1 H at 1.07 Å, 1 Cu at 2.00 Å and 2 K at 2.83 and 3.23 Å"}, "shortest_distances_of_other_pairs_Å": {"K–Cu": 3.56}, "lowest_mixture_of_other_formulas": [{"formula": "K2CuH2F8", "space_group": "P2_1/c", "share_of_atoms": 0.722, "formation_energy_eV_per_atom": -2.053, "structure_is_by_analogy": true}, {"formula": "CuF3", "space_group": "R-3c", "share_of_atoms": 0.222, "formation_energy_eV_per_atom": -1.662, "structure_is_from": "our own calculations"}, {"formula": "F2", "space_group": "C2/c", "share_of_atoms": 0.056, "formation_energy_eV_per_atom": -0.048, "structure_is_from": "the Materials Project"}], "energy_above_that_mixture_meV_per_atom": 41}, "structure": {"cell": {"a": 4.909, "b": 4.999, "c": 4.94, "alpha": 91.14, "beta": 98.61, "gamma": 106.46}, "sites": [["K", "1a", 0, 0, 0], ["Cu", "1a", 0.4981, 0.5072, 0.5047], ["H", "1a", 0.5047, 1.0122, 0.4892], ["F", "1a", 0.1683, 0.2911, 0.5759], ["F", "1a", 0.3176, 0.5685, 0.1858], ["F", "1a", 0.4525, 0.8425, 0.6655], ["F", "1a", 0.5477, 0.1608, 0.3368], ["F", "1a", 0.6794, 0.4391, 0.8204], ["F", "1a", 0.8293, 0.7169, 0.4301]], "relaxed_in": "r²SCAN", "before_relaxation": {"source": "a calculated one from the Alexandria database", "space_group": "P1", "cell": {"a": 4.96, "b": 5.208, "c": 5.229, "alpha": 91.8, "beta": 93.88, "gamma": 112.51}, "sites": [["K", "1a", 0, 0, 0], ["Cu", "1a", 0.5076, 0.4936, 0.497], ["H", "1a", 0.5062, 0.993, 0.4957], ["F", "1a", 0.1457, 0.2787, 0.5719], ["F", "1a", 0.3582, 0.5581, 0.1935], ["F", "1a", 0.4826, 0.8399, 0.6562], ["F", "1a", 0.531, 0.1463, 0.3362], ["F", "1a", 0.6576, 0.4297, 0.8004], ["F", "1a", 0.8694, 0.7076, 0.4215]]}}, "notes_on_the_results": {"notes": ["DFT reaches this structure both by itself and after a learned potential has taken the relaxation's first steps. No distortion of lower symmetry was looked for, except any that an order of spins or orbitals brings, so the crystal may be unstable against one.", "The lowest orders that were compared lie within 1 meV per magnetic atom of each other, so in this method the crystal would order only below about 10 K, if at all, unless other pairs of spins couple more strongly.", "The magnetic order is undecided, since the lowest states are too close to rank with confidence.", "The band gap runs from the top of the valence bands at the zone-boundary point k = (0, 0, 0.5) in the minority spin to the bottom of the conduction bands at a point near k = (−0.36, 0.45, 0.33) in the other. The least direct gap within one spin lies at the zone-boundary point k = (0, 0.5, −0.5). Here k is in the reciprocal axes of the conventional cell.", "Without a U, the gap in r²SCAN of a compound with moments on an open d shell can be several times too narrow."]}, "run_times": {"relaxation_and_ground_state": ["The learned potential PET-MAD, first guess at the structure, which DFT may not use (9 atoms): 13 s on 4 vCPUs (Intel Xeon).", "r²SCAN single point, 14 runs: from 9 s (9 atoms, 48 k-points, spin-polarised, light settings) to 25 s (18 atoms, 32 k-points, spin-polarised, light settings) on 4 vCPUs, summing to 3.9 min.", "r²SCAN single point, 7 runs (spin-polarised, light settings): from 8 s (9 atoms, 160 k-points) to 15 s (18 atoms, 84 k-points) on 16 vCPUs (Intel Xeon), summing to 87 s.", "r²SCAN relaxation, 7 runs (spin-polarised): from 7 s (9 atoms, 48 k-points, 2 steps) to 53 s (18 atoms, 196 k-points, 2 steps) on 16 vCPUs (Intel Xeon), summing to 3.2 min.", "r²SCAN single point with band energies, 3 runs (9 atoms, 392 k-points, spin-polarised): from 29 s (bands at 15 k-points) to 38 s (bands at 297 k-points) on 16 vCPUs (Intel Xeon), summing to 1.7 min.", "Together these used 2.0 vCPU-hours."]}}